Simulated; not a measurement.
{"formula": "Na3Sc2V3O12", "space_group": "Ia-3d", "property": "effective masses", "method": {"name": "r²SCAN without spin–orbit coupling or phonons, as the bare bands' conductivity masses, averaged over each edge's carriers at 300 K", "program": "The DFT code and BoltzTraP2 26.3.1", "known_error": "We have no test on bands as narrow as its holes', whose masses depend strongly on the functional, and whose real carriers often hop as small polarons, while in our tests the electrons' masses of 12 semiconductors were 8% off HSE06's."}, "notes": ["The distance to the next band is the least at one k-point, among the states within 0.1 eV of the edge.", "The remaining notes are on the crystal's structure and ground state.", "In a chromate or an alkali metal's vanadate, the gap in r²SCAN can be too wide, as four were by 15 to 23% in our tests."], "structure": {"cell": {"a": 12.572}, "sites": [["Na", "24c", 0.125, 0, 0.25], ["Sc", "16a", 0, 0, 0], ["V", "24d", 0.375, 0, 0.25], ["O", "96h", 0.041, 0.0487, 0.6543]], "relaxed_in": "r²SCAN", "starting_structure": "a calculated one from the Materials Project"}, "values": {"electron_mass_mₑ": 2.5, "electron_density_of_states_mass_mₑ": 3.7, "effective_density_of_conduction_states_at_300_K_per_cm3": 1.8e+20, "conduction_bottom_at": "Γ", "distance_to_the_next_conduction_band_eV": 0.0, "hole_mass_mₑ": 4.1, "hole_density_of_states_mass_mₑ": 4.9, "effective_density_of_valence_states_at_300_K_per_cm3": 2.7e+20, "valence_top_at": "Γ", "distance_to_the_next_valence_band_eV": 0.0}, "ground_state": {"method": "r²SCAN", "program": "dft", "energy_above_hull_meV_per_atom": 0, "magnetic_order": "none"}, "notes_on_the_results": {"notes": ["Two bands meet at the conduction bottom, to within 5 meV."]}, "run_times": {"this_property": ["r²SCAN single point with band energies, 8 runs (80 atoms, 3×3×3 k-mesh): from 11 s (bands at 8 k-points) to 8.5 min (bands at 160 k-points) on 16 vCPUs, summing to 20 min.", "BoltzTraP2, band interpolation and Boltzmann transport (80 atoms, 34 bands, 121 irreducible k-points): 8 s on 4 vCPUs (AMD EPYC).", "Together these used 5.2 vCPU-hours."]}}